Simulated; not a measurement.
{"formula": "GdFe4Al8", "space_group": "I4/mmm", "property": "magnetic moments under pressure", "method": {"name": "r²SCAN, from cells of slightly less and more volume with the shape and atoms relaxed, at 0 K", "program": "dft", "known_error": "In our tests of r²SCAN on three strongly magnetic metals, the net moment's fall with pressure was within 12% of the measured one in two of them, but three times too small in YFe₂, and in 29 crystals whose d ln m/d ln V was 1 or more, another meta-GGA found no magnetic order in half, and typically differed by a factor of two in the rest."}, "notes": ["Those differ slightly, which adds to the error of any difference between the runs, and can by itself fail a check.", "The remaining notes are on the crystal's structure and ground state.", "r²SCAN can give a metal moments that are too large, or that the real one lacks, and can choose the wrong order."], "structure": {"cell": {"a": 8.738, "c": 5.001}, "sites": [["Gd", "2a", 0, 0, 0], ["Fe", "8f", 0.25, 0.25, 0.25], ["Al", "8i", 0.3419, 0, 0], ["Al", "8j", 0.2779, 0.5, 0]], "relaxed_in": "r²SCAN", "starting_structure": "a calculated one from the Materials Project"}, "values": {"log_moment_slope_with_log_volume": 0.84, "hydrostatic_bulk_modulus_GPa": 117}, "ground_state": {"method": "r²SCAN", "program": "dft", "energy_above_hull_meV_per_atom": 0, "magnetic_order": "ferrimagnetic"}, "notes_on_the_results": {"notes": ["With 2% less and more volume (steps of 0.02 in ln V), and the shape and atoms relaxed, in the same magnetic order, the pressure changes by +2.46 and −2.24 GPa, which is a bulk modulus of 117 GPa. Each 1% of volume changes a by 0.33% and c by 0.33%.", "The integral of the spin density's size, which is 1.31 μB per atom, changes by −1.63% when squeezed and by +1.72% when stretched, so d ln m/d ln V is 0.84. The net moment changes by +0.189 and −0.190 μB per formula unit."]}, "run_times": {"this_property": ["r²SCAN relaxation in a fixed cell, 4 runs (13 atoms, 500 k-points, spin-polarised): from 16 s to 23 s (both of those: 3 steps) on 16 vCPUs (AMD EPYC), summing to 72 s.", "r²SCAN relaxation in a fixed cell (13 atoms, 500 k-points, spin-polarised, 3 steps): 86 s on 16 vCPUs (AMD EPYC).", "Together these used 42 vCPU-minutes."]}}